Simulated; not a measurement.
{"film": "amorphous Ga–Zn oxide (Ga:Zn = 5:1)", "defect": "one added H", "method": "Plane-wave PAW DFT in VASP 6.6.1, with the potentials In_d, Ga_d_GW, Zn, O and H, at 450 eV, in a periodic amorphous cell of about 72 metal atoms, made self-consistent at the one k-point (¼, ¼, ¼). Each run begins with a rough one in PBEsol, which in a charged cell gives a BRMIX warning, as it starts from neutral atoms. Every run is a single point at a structure that r²SCAN relaxed in our DFT code, in a cell that a learned potential had quenched. A defect's structure is a minimum from a search about one site. It needn't be the lowest there, nor its charge the stable one. The cell has one defect for about 100 O, and a uniform background cancels any charge. Its O are matched to the perfect film's by the least movement, which also names any vacant site, and a distance from the defect is from the nearest of that site and its H. The O K edge is the absorption of X-rays by one O's 1s electron, in the dipole approximation, as the mean of three polarisations. The cell is made self-consistent, without spin, with a whole 1s electron or half of one taken from that O and from the cell, in the meta-GGA r²SCAN or LAK. With that density held, the empty levels are found at four special k-points. A line's energy is its level, plus the cost in total energy of the whole hole in the same functional, plus one constant for each method, which puts crystalline ZnO's highest peak at 537.6 eV, the median of seven published spectra, which span 1.1 eV. Lines are Gaussians, 1 eV wide at half height, and there are no vibrations or excitations of a second electron. Everything is for 528 to 548 eV. The edge is where the cross-section first reaches 0.25 Mb, the mean energy is weighted by it, and a peak is a maximum that stands out by 3% of the highest. An initial-state shift is the depth of r²SCAN's 1s level with no hole, less the mean in the perfect cell. For that, the levels of the half of the atoms that lie furthest from the defect are aligned with the perfect cell's. The O is the hydroxyl's, or at a vacancy the one within 4 Å whose level the vacancy changes most, up or down. It's compared with the O at the same site of the perfect film. A film's spectrum would be the mean over all its O. The initial-state shifts aren't corrected for the charged defect's periodic images or background. In, Ga and Zn count as bonded to O within 2.65, 2.35 and 2.5 Å, and to H within 2.45, 2.2 and 2.25, and H to O within 1.3.", "film's_making": "The film is modelled by 8 cubic, periodic and stoichiometric cells of 174 atoms, with no surface and no hydrogen of their own. A learned potential cooled each from a melt, at 10 K/ps from 1,900 to 700 K, at no pressure. r²SCAN relaxed the cells to zero pressure, though a cube keeps a shear stress of about 1 GPa, and aged them: it put a vacancy (neutral, and +2) or a proton at each O, or a hydride beside each metal atom, relaxed, undid that and relaxed again, and kept any form that was over 0.04 eV lower with no O–O or metal–metal bond. A wider search can still find lower ones. A sputtered or ALD film isn't made so, and its structure may differ.", "known_errors": "At three sites in r²SCAN with a whole hole, a 3×3×3 mesh in place of the four k-points changed the cross-section by 1% on average, and moved the edge and peaks by at most 0.1 eV, though a faint peak can come or go. No larger cell was tried, and no second code has repeated a spectrum.", "lab_check": "Six measured peaks of crystalline β-Ga₂O₃, In₂O₃ and Mg(OH)₂ were compared with our nearest ones. On the scale that we had fixed beforehand, from the highest peaks of ZnO and MgO, r²SCAN's with a whole hole were 1.0 eV off on average, or 30% of the peaks' spacing, which misses our bar of 15%. That matched different peaks of MgO, so after seeing the spectra we set the scale here on ZnO alone. On it the miss is 0.5 eV (15%) with a whole hole in either functional, which is no fresh test. Half a hole does as well on the oxides, but gives no separate first peak in the hydroxide. The heights weren't checked, and we found no measured spectrum of a film like these or of a defect.", "series": "O K edges: added H atoms in amorphous Ga–Zn oxide (Ga:Zn = 5:1)", "cell": {"name": "cell 2, site 108", "atoms_with_no_defect": "Ga60 Zn12 O102", "side_Å": 12.89, "film's_density_g/cm³": 5.2}, "charge": "+1", "hydrogen_is": "a hydroxyl", "atoms_within_4_Å_of_the_defect_or_described_below,_by_their_numbers_in_this_cell,_xyz_in_Å": "H 174: 0.00 0.00 0.00; O 134: 0.26 -0.99 -0.19; O 158: -0.33 1.35 0.28; Ga 42: 0.07 -1.19 -2.02; Ga 38: -0.72 -2.02 1.06; Zn 67: 1.52 1.66 0.92; O 124: -1.36 -0.52 2.17; Ga 20: -2.09 0.97 1.35; Ga 8: -1.20 2.29 -1.04; O 72: 0.68 -2.01 2.26; O 108: -2.73 1.41 -0.40; O 104: -1.52 -0.66 -2.63; O 136: 1.21 0.90 2.72; O 143: 2.58 1.70 -0.69; O 157: 1.53 -0.36 -2.78; O 107: -2.53 -2.15 0.54; Ga 12: -0.03 -0.24 3.47; Ga 57: 2.98 0.28 -1.85; Ga 40: 2.34 -2.26 1.49; O 100: 3.28 -0.70 1.62; O 154: -1.01 2.25 -2.82; O 92: 0.22 -3.01 -2.23; O 120: -1.82 2.59 2.26; O 164: -0.62 -3.90 0.39; O 115: 2.15 -3.34 0.00", "O": "atom 134", "is": "a hydroxyl's O", "neighbours_(and_how_many_O_each_metal_has)": "Ga at 1.84 Å (4 O), Ga at 1.89 Å (5 O); H at 1.044 Å", "from_the_defect_Å": 1.04, "in_the_perfect_film": "Ga at 1.83 Å (4 O), Ga at 1.87 Å (5 O), Zn at 2.07 Å (5 O)", "moved_from_there_Å": 0.39, "initial-state_shift_in_r²SCAN_eV": 0.5, "of_which_the_change_from_the_perfect_film_eV": 0.61, "absorption_in_the_perfect_film": {"cross-section_in_Mb_at_every_0.5_eV_from_528_eV": {"r²SCAN, whole hole": "0.00 0.00 0.00 0.00 0.00 0.00 0.00 0.01 0.06 0.17 0.36 0.61 0.88 1.04 1.10 1.00 0.88 0.93 1.15 1.31 1.11 0.80 0.70 0.66 0.53 0.43 0.36 0.34 0.36 0.34 0.32 0.31 0.29 0.28 0.28 0.30 0.32 0.33 0.36 0.37 0.38", "r²SCAN, half a hole": "0.00 0.00 0.00 0.00 0.00 0.00 0.01 0.03 0.08 0.16 0.27 0.43 0.63 0.85 0.99 0.94 0.87 0.97 1.30 1.57 1.38 1.09 1.11 1.03 0.82 0.63 0.53 0.50 0.46 0.42 0.40 0.37 0.36 0.35 0.36 0.36 0.36 0.39 0.39 0.41 0.42", "LAK, whole hole": "0.00 0.00 0.00 0.00 0.00 0.00 0.00 0.02 0.07 0.19 0.37 0.62 0.86 1.00 1.07 0.97 0.87 0.93 1.15 1.26 1.02 0.74 0.67 0.65 0.52 0.41 0.35 0.35 0.37 0.34 0.31 0.29 0.28 0.27 0.28 0.30 0.32 0.33 0.35 0.36 0.37"}, "peaks_in_eV_(and_Mb)": {"r²SCAN, whole hole": "535.0 (1.10), 537.5 (1.31)", "r²SCAN, half a hole": "535.1 (0.99), 537.5 (1.57)", "LAK, whole hole": "535.0 (1.07), 537.4 (1.26)"}, "edge_eV": {"r²SCAN, whole hole": 532.73, "r²SCAN, half a hole": 532.93, "LAK, whole hole": 532.68}, "mean_energy_eV": {"r²SCAN, whole hole": 538.58, "r²SCAN, half a hole": 539.05, "LAK, whole hole": 538.56}}, "absorption_with_the_defect": {"cross-section_in_Mb_at_every_0.5_eV_from_528_eV": {"r²SCAN, whole hole": "0.00 0.00 0.00 0.00 0.00 0.00 0.00 0.00 0.00 0.01 0.03 0.08 0.18 0.33 0.53 0.72 0.84 0.85 0.85 0.96 1.16 1.38 1.35 1.02 0.82 1.01 1.24 1.22 0.95 0.65 0.49 0.41 0.37 0.36 0.33 0.30 0.30 0.34 0.36 0.36 0.40", "r²SCAN, half a hole": "0.00 0.00 0.00 0.00 0.00 0.00 0.00 0.00 0.00 0.02 0.05 0.09 0.15 0.23 0.35 0.52 0.67 0.72 0.71 0.77 0.97 1.35 1.45 1.07 0.82 0.81 0.84 0.99 1.29 1.54 1.32 0.90 0.70 0.61 0.51 0.44 0.43 0.42 0.43 0.47 0.48", "LAK, whole hole": "0.00 0.00 0.00 0.00 0.00 0.00 0.00 0.00 0.00 0.01 0.03 0.08 0.18 0.31 0.50 0.67 0.81 0.85 0.85 0.94 1.09 1.32 1.32 1.03 0.82 0.96 1.18 1.19 0.97 0.67 0.51 0.42 0.37 0.36 0.33 0.30 0.30 0.33 0.35 0.36 0.39"}, "peaks_in_eV_(and_Mb)": {"r²SCAN, whole hole": "538.7 (1.42), 541.2 (1.26)", "r²SCAN, half a hole": "538.8 (1.49), 542.5 (1.55)", "LAK, whole hole": "538.7 (1.37), 541.2 (1.22)"}, "edge_eV": {"r²SCAN, whole hole": 534.26, "r²SCAN, half a hole": 534.61, "LAK, whole hole": 534.3}, "mean_energy_eV": {"r²SCAN, whole hole": 540.01, "r²SCAN, half a hole": 540.83, "LAK, whole hole": 540.05}}, "change_from_the_perfect_film_eV": {"edge": {"r²SCAN, whole hole": 1.53, "r²SCAN, half a hole": 1.68, "LAK, whole hole": 1.61}, "mean energy": {"r²SCAN, whole hole": 1.43, "r²SCAN, half a hole": 1.79, "LAK, whole hole": 1.48}}, "run_times": ["r²SCAN ground state, with core levels and field gradients, in VASP, 2 runs (174 to 175 atoms): 493 to 600 s each on 16 vCPUs (AMD EPYC, Intel Xeon).", "r²SCAN single point with a core hole, and its absorption at that density, in VASP, 2 runs (174 to 175 atoms): 1,877 to 3,580 s each on 16 vCPUs (Intel Xeon).", "r²SCAN single point with half a core hole, and its absorption at that density, in VASP, 2 runs (174 to 175 atoms): 2,397 to 3,824 s each on 16 vCPUs (AMD EPYC, Intel Xeon).", "LAK single point with a core hole, and its absorption at that density, in VASP, 2 runs (174 to 175 atoms): 1,232 to 1,898 s each on 16 vCPUs (AMD EPYC).", "LAK ground state, with core levels and field gradients, in VASP, 2 runs (174 to 175 atoms): 687 to 748 s each on 16 vCPUs (AMD EPYC)."]}